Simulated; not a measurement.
{"formula": "ErMoO4Cl", "space_group": "C2/m", "property": "point defect", "of": {"defect": "Mg on Er's site"}, "method": {"name": "HSE06 supercell at one k-point, with the atoms held where r²SCAN left them after a search in PBEsol, and corrected for its size", "program": "VASP 6.6.1, with our DFT code for the band gap and the permittivities, and pydefect 0.10.1 for the correction"}, "notes": ["Charges from +1 to −1 were calculated, in a supercell of 56 atoms whose images lie 9.9 Å apart. There, at one mean-value k-point, away from Γ, VASP relaxed ten defect structures with PBEsol, and then, with r²SCAN, the best at each charge that the defect held. A relaxation stops, often at its first step in the second functional, once it is predicted to gain under 4 meV more in the first or 8 meV in the second, and that gain is counted. One that runs out of steps may have up to 50 meV left. The size correction (after Kumagai and Oba) uses a static permittivity of 8.2 to 10.2 by axis.", "This Mg has no valence electron left to give once the defect's charge is −1, so at +1 the further holes are on the host's atoms. Only the nearest neighbours are listed, so longer bonds may be left out.", "The remaining notes are on the crystal's structure and ground state.", "Er is calculated as trivalent, with its 4f electrons held in the core, so their moment and levels are left out. Its PAW file is pslibrary's, regenerated with an added f projector that was set by agreement with VASP.", "The gap in r²SCAN is usually too narrow, but the 4f levels that are left out, above all Pr's and Tb's, can really lie inside a wide gap, and make the real one narrower still."], "caution": "Some of these results are doubtful; see the notes after them.", "values": {"host_band_gap_eV": 3.76, "stable_charges": [1, 0, -1], "transition_levels": [{"charges": "+1/0", "above_valence_band_eV": 0.6, "below_conduction_band_eV": 3.16}, {"charges": "0/-1", "above_valence_band_eV": 1.12, "below_conduction_band_eV": 2.64}]}, "structure": {"cell": {"a": 10.157, "b": 7.162, "c": 6.785, "beta": 107.41}, "sites": [["Er", "4i", 0.2229, 0, 0.1105], ["Mo", "4i", 0.3626, 0, 0.7314], ["O", "4i", 0.2954, 0, 0.4636], ["O", "4i", 0.4569, 0, 0.1989], ["O", "8j", 0.2006, 0.309, 0.1534], ["Cl", "4i", 0.0093, 0, 0.7645]], "relaxed_in": "r²SCAN", "starting_structure": "a calculated one from the Materials Project"}, "ground_state": {"method": "r²SCAN", "program": "our DFT code", "energy_above_hull_meV_per_atom": 0, "magnetic_order_without_4f_moments": "none"}, "notes_on_the_results": {"notes": ["VASP then ran HSE06 on three of the defect's structures and on the perfect cell, with the atoms held. Those are the states that were stable in r²SCAN or might become so, and the hybrid hasn't tested any other charge. The valence-band top is the perfect cell's highest level, moved by r²SCAN's step from its k-point to the true top, and the gap of 3.8 eV is HSE06's by our DFT code. The 4f electrons of Er are held in the core, so any band edge, level or trapping that they would bring is left out.", "As the Fermi level rises through the gap, the defect's charge goes from +1 to 0, then −1. (+1/0) lies 0.60 eV above the valence-band top and 3.16 eV below the conduction-band bottom. (0/−1) lies 1.12 eV above the valence-band top and 2.64 eV below the conduction-band bottom.", "Counting from the valence-band top, the study from r²SCAN's energies, in the same gap, has (+1/0) at 0.29 eV; (0/−1) at 1.08 eV.", "At a charge of −1, it has 4 O at 2.07 to 2.25 Å and 2 Cl at 2.62 Å, where Er had 6 O at 2.25 to 2.55 Å and 2 Cl at 2.68 to 2.74 Å (of which 2 O are now 3.08 Å away), and lies 0.3 Å off the site. At a charge of 0, with one unpaired electron and 94% of the atoms' spin on two Cl, it has 4 O at 1.99 to 2.13 Å and 2 Cl at 2.61 to 2.74 Å, where Er had 6 O at 2.25 to 2.55 Å and 2 Cl at 2.68 to 2.74 Å (of which 2 O are now 2.98 Å away), and lies 0.4 Å off the site. At a charge of +1, it has 4 O at 1.92 to 2.13 Å and 2 Cl at 2.61 to 2.85 Å, where Er had 6 O at 2.25 to 2.55 Å and 2 Cl at 2.68 to 2.74 Å (of which 2 O are now 2.92 Å away), and lies 0.6 Å off the site, and one Cl atom has moved 1.0 Å towards the defect's site, and two Cl have formed a bond of 2.01 Å.", "In the study in r²SCAN, the last hole at a charge of +1 is bound hardly more deeply, if at all, than one that traps itself in the perfect crystal, which gains 0.87 eV with its self-interaction avoided. So it may belong or pass to the host, and that charge may not be stable. In such a compound of Mo, HSE06's gap may be too wide as well as too narrow, and the levels' depths err with it."], "on_the_method": {"known_error": "Only two deep acceptors' levels were checked, which were 0.06 and 0.13 eV deeper than measured."}}, "run_times": {"this_property": ["Our DFT code, r²SCAN single point (14 atoms, 48 k-points): 9 s on 4 vCPUs (AMD EPYC).", "Our DFT code, HSE06 single point with band energies (14 atoms, 48 k-points, bands at 5 k-points): 2.3 min on 16 vCPUs (AMD EPYC).", "Our DFT code, r²SCAN single point with band energies (14 atoms, 84 k-points, bands at 4 k-points): 12 s on 4 vCPUs (AMD EPYC).", "Our DFT code, r²SCAN DFPT Γ-point phonons, permittivity and Born charges with their ground state (14 atoms, 48 k-points): 4.8 min on 16 vCPUs (AMD EPYC).", "pydefect, finite-size charge corrections, 11 runs: 2 to 3 s each on 4 vCPUs, summing to 29 s.", "Its runs, timed or not, include those on the perfect crystal, and the semilocal search for the defect's structures."]}}